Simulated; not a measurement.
{"reaction": "[VOF₄(H₂O)]²⁻ + F⁻ ⇌ [VOF₅]³⁻ + H₂O", "what": "Binding of F⁻, to give V(IV) with 5 × fluoride, at a net charge of −3", "ligand": {"name": "fluoride", "as_a_neutral_molecule": "HF", "SMILES_without_its_movable_protons,_and_with_its_donors_numbered": "[F-:1]"}, "about": "An equilibrium in water at 25 °C and infinite dilution, of the sort that decides what wet etches, cleans and polishes dissolve and keep in solution. A complex here has one central atom, and is given in its lowest form found, with whatever number of bound waters that has. Ions and ligands are crossed to fill series, so many of these species would really precipitate, polymerise or react further, or form too slowly to be seen, and none of that is considered.", "series": ["Binding of F⁻, to give M(IV) with 5 × fluoride, at a net charge of −3", "Binding of L, with a charge of −1, to give V(IV) with 5 × L, at a net charge of −3", "Binding of F⁻, to give V(IV) with n × fluoride, at a net charge of +2 − n"], "method": {"solvent": "There are two models of the water, both inside a continuum. The fuller one gives each solute 12 explicit outer waters, beyond any that are bound to its centre. The other has no outer waters. The continuum has no hydrogen bonds, and hydrates small or highly charged ions too weakly, so without outer waters a reaction that neutralises charge is often too favourable by many powers of ten.", "structures": "The learned potential OrbMol-v2, with a cheap continuum and corrections from DFT, searched the number of bound waters, the donors, the protons' places, the shape and the conformation. The lowest forms were then relaxed in B3LYP-D4 by PySCF, in C-PCM water with SMD's radii, with def2-SVP on H to F, def2-TZVP on heavier atoms (less the main groups' f functions), and diffuse functions on N, chalcogens and halogens. They were ranked by their free energy in ωB97M-V, the main method, less 8 kJ/mol for each bound water, which is our estimate of its gain from outer waters. The lowest was given outer waters, as were any close second and any likely form with one or two more bound waters, which may last only among outer ones. The lowest of those was then taken, by that method and the potential's vibrations, or by DFT's own where those were in doubt. It's used in every method. The model with no outer waters uses the form from which that cluster was begun, which needn't be its own lowest. Except under its clusters, a species is described below as it is with no outer waters.", "outer_waters": "The learned potential searched about 250 arrangements of the outer waters on that form, and B3LYP-D4 relaxed the whole of the likeliest cluster in which the solute keeps its protons and ligands. Its vibrations are from one-sided differences of DFT's forces, less the potential's estimate of their anharmonic error. A solute X has the chemical potential of X(H₂O)₁₂, less that of (H₂O)₁₂ at a twelfth of the liquid's concentration. One minimum so stands for the liquid's many arrangements. Bound waters may come off as it relaxes, which leaves more than 12 outer ones, and those further ones are subtracted at water's own chemical potential. The solute's conformation isn't searched again among the waters, so it may keep an inner hydrogen bond that they would really open. A free ligand, or an ion with only water's ligands, usually has the mean of two or three independent searches. Any CCSD(T) value with outer waters is ωB97M-V's, plus what CCSD(T) changes in the reaction without them, in which each proton is for this counted as H₃O⁺ less H₂O. There is none if a species has another form among the waters.", "free_energies": "All methods share the terms for nuclear motion: a rigid rotor with B3LYP-D4's unscaled harmonic vibrations, from differences of its forces, with Grimme's free-rotor entropy for modes under about 100 cm⁻¹. Small imaginary wavenumbers, which waters' nearly free turns often give, count as real. The terms include the spin's multiplicity and the symmetry number, which for a complex and its clusters is that of its donors on the nearest ideal polyhedron, halved if it's chiral and its ligand isn't. A linear complex has the whole molecule's, if that is larger. Other forms, conformers and orbital degeneracy aren't counted. Solutes are at 1 mol/L, and water is the pure liquid.", "stand_ins": "So it searched again, with a closed-shell element standing in for the centre, for the forms and outer waters of [VOF₄]²⁻, and for the forms and outer waters of [VOF₅]³⁻. DFT relaxed both results with the real element, and the second was taken if it was clearly lower or a new form.", "energies": "Final energies are single points by PySCF, in the def2-TZVPD basis with density fitting, in SMD's continuum of water at 25 °C, with SMD18's radii for Br and I and at least 2 Å for each metal. Elements past Kr have def2's scalar-relativistic core potentials, and there is no other relativity, no spin–orbit coupling and no counterpoise correction. The second continuum is C-PCM, with 1.2 times the van der Waals radii (1.32 Å for H, and at least 2.4 Å for metals) and no surface tensions. The values in a vacuum are on the same structures. There most ions with two or more negative charges don't bind their last electrons, which only the basis holds in. Open shells are unrestricted. Several fillings of the centre's open shell were tried where its levels lie close.", "water": "With outer waters, a water molecule's chemical potential is the step from (H₂O)₁₂ to (H₂O)₁₃, by the means of about 16 searches of each. Without them, it's that of one molecule in the continuum, at 55.34 mol/L.", "properties": "Charges, spins and Wiberg's bond orders are of ωB97M-V's orbitals in SMD, in intrinsic atomic orbitals that are built on the free atoms' Hartree–Fock orbitals. The frontier levels are that calculation's too, where the lowest empty one is often a diffuse state, and the dipole is about the centre of mass.", "tests": "Of 464 species that were searched again with twice the starts, 13 came out over 14 kJ/mol lower with outer waters, which is 2.5 powers of ten in a constant, and 13 as much higher. The largest fall was 25 kJ/mol. Of 925 searches of outer waters on ions that had several, 1 ended over 25 kJ/mol above their middle one, or the lower of two. Such a stray is left out, but wouldn't be noticed in a complex with a ligand, which nearly always has only one. In 189 reactions with no outer waters, ωB97M-V/def2-QZVPPD was 2.9 kJ/mol from the main method on average (4.2% of their free energies' mean size). In 189 reactions with no outer waters, ωB97M-V by Psi4 was 0.9 kJ/mol from the main method on average (1.3% of their free energies' mean size).", "runs": "The runs below include those on rival forms, whose warnings needn't apply to the forms that are used."}, "results": [{"model": "with 12 outer waters", "equation": "[VOF₄(H₂O)]²⁻ + F⁻ ⇌ [VOF₅]³⁻ + H₂O", "known_error": "Against 553 binding constants that were measured, or follow from measured constants, ωB97M-V's values with 12 outer waters were 2.5 powers of ten off on average (50% of their mean size), with a mean error of +1.8. The other methods' average misses were: PBE0-D3(BJ) 3.3, r²SCAN-D4 2.9, CCSD(T) 2.5 (on 131). Between like-charged cases that differ only in the ion or the ligand, the 2741 changes were off by 67% of their measured mean size, and 92% of the 1754 of a power of ten or more had the right sign. Within one oxidation state, the 2708 changes were off by 67% of their measured mean size, and 92% of the 1736 of a power of ten or more had the right sign. The check of ωB97M-V, whose marks were 2 powers of ten, 50% and 85%, was missed. For the 270 with a ligand that we class, like this one, as binding by one donor, the mean error was +0.3, with a standard deviation of 1.9. For the 6 with this ion, the mean error was +0.5, with a standard deviation of 1.4. For the 44 with this ligand, the mean error was +0.1, with a standard deviation of 1.5. Too few have this case's charges to give an error for those.", "scatter": "Independent searches of one solute's outer waters scatter by about 6 kJ/mol, which here is a standard deviation of about 1.5 in the value.", "log₁₀ K of binding": {"ωB97M-V": -3.3, "PBE0-D3(BJ)": -4.8, "r²SCAN-D4": -4.5}, "agreement": "The 3 methods agree in sign, and span 1.5, or 45% of ωB97M-V's value. They share the structures and the model of the water, whose errors aren't in that spread."}, {"model": "with no outer waters", "equation": "[VOF₄]²⁻ + F⁻ ⇌ [VOF₅]³⁻", "known_error": "Against 553 binding constants that were measured, or follow from measured constants, ωB97M-V's values with no outer waters were 9.3 powers of ten off on average (185% of their mean size), with a mean error of +9.3. The other methods' average misses were: PBE0-D3(BJ) 10.0, r²SCAN-D4 10.1, LC-ωPBE-D3(BJ) 10.4, CCSD(T) 9.1 (on 188). Between like-charged cases that differ only in the ion or the ligand, the 2741 changes were off by 121% of their measured mean size, and 93% of the 1754 of a power of ten or more had the right sign. Within one oxidation state, the 2708 changes were off by 120% of their measured mean size, and 93% of the 1736 of a power of ten or more had the right sign. The check of ωB97M-V, whose marks were 2 powers of ten, 50% and 85%, was missed. For the 270 with a ligand that we class, like this one, as binding by one donor, the mean error was +6.9, with a standard deviation of 5.1. For the 6 with this ion, the mean error was +13.8, with a standard deviation of 3.5. For the 44 with this ligand, the mean error was +14.4, with a standard deviation of 3.7. Too few have this case's charges to give an error for those.", "log₁₀ K of binding": {"ωB97M-V": -1.0, "PBE0-D3(BJ)": -2.5, "r²SCAN-D4": -0.3, "LC-ωPBE-D3(BJ)": -2.8}, "agreement": "The 4 methods agree in sign, and span 2.5, or 250% of ωB97M-V's value. They share the structures and the model of the water, whose errors aren't in that spread.", "in_another_continuum": {"ωB97M-V in C-PCM": -3.9}}], "free_energy's_parts_kJ_per_mol": {"ωB97M-V energy in a vacuum": 675.1, "ωB97M-V SMD solvation": -696.5, "B3LYP-D4 nuclear motion, with spin and symmetry": 26.8, "total with no outer waters": 5.5, "ωB97M-V change to the model with outer waters": 13.5, "total with 12 outer waters": 18.9}, "species": [{"species": "[VOF₄]²⁻", "spin": "doublet", "spins_tried": ["doublet"], "ωB97M-V_⟨S²⟩": 0.759, "coordination_number": 5, "shape": "distorted square pyramidal", "bonds_to_the_centre": [{"donor": "F", "B3LYP-D4_lengths_Å": [1.904, 1.905, 1.907, 1.908], "ωB97M-V_bond_orders": [0.47, 0.47, 0.47, 0.47]}, {"donor": "O", "B3LYP-D4_lengths_Å": [1.615], "ωB97M-V_bond_orders": [1.85]}], "ωB97M-V_charges_e": {"V": 1.53, "F, on average": -0.7, "O": -0.73}, "ωB97M-V_spin_on_the_centre": 1.04, "ωB97M-V_levels_eV": {"highest filled": -8.587, "lowest empty": 1.032}, "ωB97M-V_dipole_D": 0.42, "ωB97M-V_SMD_solvation_energy_kJ_per_mol": -882.2, "B3LYP-D4_zero_point_energy_kJ_per_mol": 27.1, "symmetry_number": 4, "searched": {"relaxations by the learned potential": 352, "constitutions ranked by DFT": 6, "forms that DFT began to relax": 15}, "forms_compared_with_outer_waters": {"about": "Each is from its own search, and as DFT left it. Their free energies are by ωB97M-V and the learned potential's vibrations, and are unsure by about 10 kJ/mol. ", "forms": [{"form": "[VOF₄(H₂O)]²⁻", "spin": "doublet", "shape": "octahedral", "donors": {"F": 4, "O": 1, "H₂O": 1}, "free_energy_kJ_per_mol": 0}, {"form": "[VOF₄]²⁻", "spin": "doublet", "shape": "trigonal bipyramidal", "donors": {"F": 4, "O": 1}, "free_energy_kJ_per_mol": 5}]}, "its_clusters_with_outer_waters": [{"its_form_in_this_cluster": {"form": "[VOF₄(H₂O)]²⁻", "spin": "doublet", "shape": "octahedral", "donors": {"F": 4, "O": 1, "H₂O": 1}}, "hydrogen_bonds_given_to_the_outer_waters": 2, "hydrogen_bonds_taken_from_them": 9, "ωB97M-V_charge_on_them_e": -0.41, "B3LYP-D4_bonds_to_the_centre_Å": {"F": [1.939, 1.943, 1.944, 1.944], "O": [1.6], "H₂O": [2.433]}, "ωB97M-V_chemical_potential_less_that_with_no_outer_waters_kJ_per_mol": -46.5}]}, {"species": "F⁻", "spin": "singlet", "ωB97M-V_most_negative_donor's_charge_e": -1.0, "ωB97M-V_levels_eV": {"highest filled": -10.196, "lowest empty": 3.901}, "ωB97M-V_dipole_D": 0.0, "ωB97M-V_SMD_solvation_energy_kJ_per_mol": -358.7, "B3LYP-D4_zero_point_energy_kJ_per_mol": 0.0, "symmetry_number": 1, "its_clusters_with_outer_waters": [{"hydrogen_bonds_given_to_the_outer_waters": 0, "hydrogen_bonds_taken_from_them": 5, "ωB97M-V_charge_on_them_e": -0.36, "ωB97M-V_chemical_potential_less_that_with_no_outer_waters_kJ_per_mol": -73.5}, {"hydrogen_bonds_given_to_the_outer_waters": 0, "hydrogen_bonds_taken_from_them": 4, "ωB97M-V_charge_on_them_e": -0.35, "ωB97M-V_chemical_potential_less_that_with_no_outer_waters_kJ_per_mol": -68.4}, {"hydrogen_bonds_given_to_the_outer_waters": 0, "hydrogen_bonds_taken_from_them": 4, "ωB97M-V_charge_on_them_e": -0.33, "ωB97M-V_chemical_potential_less_that_with_no_outer_waters_kJ_per_mol": -70.5}]}, {"species": "[VOF₅]³⁻", "spin": "doublet", "spins_tried": ["doublet"], "ωB97M-V_⟨S²⟩": 0.762, "coordination_number": 6, "shape": "octahedral", "opposite_each_other": ["F and F", "F and F", "F and O"], "bonds_to_the_centre": [{"donor": "F", "B3LYP-D4_lengths_Å": [1.963, 1.963, 1.964, 1.965, 2.061], "ωB97M-V_bond_orders": [0.41, 0.41, 0.41, 0.41, 0.3]}, {"donor": "O", "B3LYP-D4_lengths_Å": [1.643], "ωB97M-V_bond_orders": [1.79]}], "ωB97M-V_charges_e": {"V": 1.55, "F, on average": -0.75, "O": -0.78}, "ωB97M-V_spin_on_the_centre": 1.05, "ωB97M-V_levels_eV": {"highest filled": -8.397, "lowest empty": 1.174}, "ωB97M-V_dipole_D": 0.85, "ωB97M-V_SMD_solvation_energy_kJ_per_mol": -1937.4, "B3LYP-D4_zero_point_energy_kJ_per_mol": 29.3, "symmetry_number": 4, "searched": {"relaxations by the learned potential": 352, "constitutions ranked by DFT": 5, "forms that DFT began to relax": 14}, "B3LYP-D4_harmonic_wavenumbers_cm⁻¹": "142 151 166 229 258 265 270 281 306 308 361 411 414 442 896", "B3LYP-D4_atoms_Å": "V 0.000 0.000 0.000; F -1.306 1.041 -1.034; F 1.253 1.508 -0.098; F -0.777 1.017 1.615; F 1.158 -0.856 1.337; F -1.397 -1.319 0.400; O 0.621 -0.806 -1.290", "its_clusters_with_outer_waters": [{"hydrogen_bonds_given_to_the_outer_waters": 0, "hydrogen_bonds_taken_from_them": 11, "ωB97M-V_charge_on_them_e": -0.72, "B3LYP-D4_bonds_to_the_centre_Å": {"F": [1.957, 1.958, 1.97, 1.993, 2.097], "O": [1.609]}, "ωB97M-V_chemical_potential_less_that_with_no_outer_waters_kJ_per_mol": -103.8}], "the_first_cluster's_B3LYP-D4_atoms_Å": "V 0.000 0.000 0.000; F -1.535 0.545 -1.085; F 0.536 1.890 0.150; F -1.268 0.496 1.594; F 1.326 -0.421 1.427; F -0.801 -1.770 0.249; O 0.969 -0.384 -1.225; O 1.818 -2.910 2.439; H 1.780 -2.002 2.069; H 0.884 -3.041 2.718; O 3.088 2.317 -0.559; H 3.499 1.540 -0.115; H 2.135 2.222 -0.331; O 0.657 3.301 2.392; H 1.239 4.062 2.249; H 0.649 2.809 1.532; O 3.893 -0.016 0.742; H 4.364 0.140 1.575; H 2.964 -0.199 1.011; O 1.606 0.989 3.723; H 1.562 0.448 2.904; H 1.322 1.875 3.409; O -0.966 -2.770 2.800; H -0.963 -1.963 3.364; H -0.979 -2.412 1.884; O -2.690 2.966 -0.655; H -2.273 2.097 -0.846; H -2.545 3.077 0.310; O 0.958 -3.798 -0.169; H 1.417 -3.663 0.684; H 0.281 -3.087 -0.147; O -0.962 -0.259 4.075; H -0.065 0.101 4.228; H -1.145 0.047 3.149; O -2.164 2.904 2.129; H -1.883 1.970 1.947; H -1.310 3.339 2.314; O 3.191 1.809 -3.257; H 3.802 2.463 -3.625; H 3.171 2.003 -2.286; O -1.965 -0.832 -3.327; H -1.828 -0.319 -2.495; H -2.881 -0.647 -3.579"}], "run_times": ["a search by a learned potential (OrbMol-v2, with a cheap continuum), with single points and forces by B3LYP-D4 in C-PCM water in PySCF, 2 runs (9 to 10 atoms): 123 to 181 s each on 8 vCPUs (AMD EPYC).", "relaxation of the likeliest forms by B3LYP-D4 in C-PCM water, in PySCF, 4 runs (9 to 10 atoms): 195 to 355 s each on 8 vCPUs (AMD EPYC, Intel Xeon).", "a search by a learned potential (OrbMol-v2, with a cheap continuum and a closed-shell stand-in for the centre), with single points and forces by B3LYP-D4 in C-PCM water in PySCF, 2 runs (9 to 10 atoms): 89 to 123 s each on 8 vCPUs (AMD EPYC).", "a search by a learned potential (OrbMol-v2, with a cheap continuum), with single points by B3LYP-D4 in C-PCM water in PySCF (3 atoms): 18 s on 8 vCPUs (AMD EPYC).", "relaxation of the likeliest forms by B3LYP-D4 in C-PCM water, in PySCF (3 atoms): 17 s on 4 vCPUs (AMD EPYC).", "vibrations by B3LYP-D4 in C-PCM water, in PySCF, 3 runs (3 to 7 atoms): 5 to 119 s each on 4 vCPUs (AMD EPYC).", "def2-TZVPD single points in PySCF, in four functionals in SMD water, and in ωB97M-V also in C-PCM and a vacuum, 6 runs (1 to 7 atoms): 8 to 339 s each on 4 vCPUs (AMD EPYC).", "a search for forms with more bound waters by a learned potential (OrbMol-v2, with a cheap continuum), with single points by B3LYP-D4 in C-PCM water in PySCF (9 atoms): 43 s on 8 vCPUs (AMD EPYC).", "a search of outer waters by a learned potential (OrbMol-v2, with a cheap continuum), 6 runs (37 to 45 atoms): 409 to 894 s each on 32 vCPUs (AMD EPYC).", "relaxation with outer waters by B3LYP-D4 in C-PCM water, in PySCF, 9 runs (37 to 45 atoms): 219 to 2,013 s each on 16 vCPUs (AMD EPYC, Intel Xeon).", "a search of outer waters by a learned potential (OrbMol-v2, with a cheap continuum), with a closed-shell stand-in for the centre, 3 runs (42 to 45 atoms): 628 to 2,033 s each on 32 vCPUs (AMD EPYC, Intel Xeon).", "def2-TZVPD single points in PySCF, in three functionals in SMD water, 3 runs (42 to 45 atoms): 1,217 to 1,406 s each on 16 vCPUs (AMD EPYC).", "vibrations with outer waters by B3LYP-D4 in C-PCM water, in PySCF, 7 runs (37 to 45 atoms): 590 to 1,790 s each on 32 vCPUs (AMD EPYC, Intel Xeon).", "single point by B3LYP-D4 in C-PCM water, in PySCF (1 atoms): 10 s on 4 vCPUs (AMD EPYC).", "def2-TZVPD single points in PySCF, in three functionals in SMD water, 3 runs (37 atoms): 510 to 528 s each on 8 vCPUs (AMD EPYC)."]}